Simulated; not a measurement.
{"title": "The binding of C–S pairs in Cu", "host": {"structure": "face-centred cubic", "space_group": "Fm-3m (225)", "sites_in_the_supercell": 108, "its_shortest_side_Å": 10.7}, "method": "Plane-wave PAW DFT in VASP 6.6.1, at 0 K and with no zero-point energy, in one periodic supercell of the ideal crystal. The learned potential PET-MAD proposed starts, and r²SCAN relaxed them. PBEsol and RPBE are single points on those structures, scaled to each one's own volume, and might themselves prefer others. All three share r²SCAN's corrections for a denser k-mesh and for elastic images. Relaxations were at a fixed lattice, at 420 eV on a 2×2×2 shifted mesh. The pairs' began shaken, and any symmetry that they nearly ended with was then made exact. The guests' values are from final single points at 500 eV, on a 4×4×4 shifted mesh, with Gaussian smearing of 0.2 eV extrapolated to none. The denser mesh is 6×6×6 shifted, with r²SCAN's density held, so VASP warns of its stress and forces, which aren't used. The potential relaxed 33 placings of the pair, and r²SCAN 3 of those: the nearest few, and the potential's lowest. So a lower form, or a bound one further apart, can have been missed. Sites are compared without the correction for images, with a replaced atom going to the bulk. No run with a guest had spin.", "definitions": "A binding energy is the total energy of the two lone guests' cells, less that of the pair's cell and the perfect one, so it's positive where they attract. It's corrected for each cell's elastic energy with its periodic images, by point dipoles in an anisotropic continuum, from r²SCAN's stresses and stiffness in all three methods. Each guest is on the site that r²SCAN found lowest for it alone, of those listed as tried, and may shift in a pair. Only the lowest place of each sort is given, and another, such as a second kind of void, can lie within 0.03 eV. The host lacks only the atoms that the guests replace. No further vacancy, antisite or third guest takes part, and nothing precipitates, though any of those may lie far lower. Spins are collinear, with no spin–orbit coupling. A relaxation volume is that by which the free crystal would swell, and a moment is that in the atom's own sphere. A guest's neighbours are the host's atoms up to 0.35 Å beyond its nearest. A lone guest's offset of under 0.1 Å from its site may only be left from a shaken start.", "lab_check": "Pairs of a substitutional and an interstitial guest missed our mark against measurements. For O with Ti, V and Ta in Nb, r²SCAN binds too weakly by 0.19, 0.14 and 0.24 eV (27, 25 and 80%), so its mean error is 37% of their mean binding, where the mark was 30%. The signs and the order are right. Those measurements (Lauf and Altstetter, Acta Metall. 27, 1979) rest on a model of trapping in alloys of a few per cent. No other host, and no interstitial but O, was checked.", "known_errors": "The cell's size is probably the largest error. Going from 108 to 256 atoms moved r²SCAN's binding energy of the closest pair by 0.004 eV (2%) for Al–Al in Cu and 0.005 (10%) for Cu–Cu in Al, but by 0.08 (48%) for Ti–O in Al, whose greatest fell by 0.06 (60%). So one of under about 0.1 eV may be the cell's, even where the methods agree. Relaxing at the coarser settings can leave 0.02 eV, which is 20% of a weak binding of 0.1 eV. In five cases, denser meshes moved r²SCAN's by up to 0.024 eV (at most 14% of a case's largest), and the other two methods', with the shared correction, by up to 0.04 (at most 42%). In two, a higher cutoff with harder datasets moved them by up to 0.008 eV (5%). Those tests moved a lone guest's relaxation volume by up to 1.3 Å³ (20%). A harder search with the same potential, from another seed, found no lower pair in 6 of 6 cases. All these tests were in Al or Cu, but for one of the self-consistent mesh in Mo. Halving the smearing moves a binding energy by 0.005 eV on average (5% of a weak one), and by up to 0.025. No second code has repeated these values.", "host's_volume_per_atom_Å³": {"r²SCAN": 11.39, "PBEsol": 11.31, "RPBE": 12.41}, "lone_guests_in_r²SCAN": {"C": {"site": "between the sites", "other_sites_tried_eV_above_it": {"off-centre in a vacancy of Cu": 0.98}, "neighbours_Å": "6 Cu at 1.91", "Bader_charge": -0.93, "relaxation_volume_Å³": 9.6, "principal_elastic_dipoles_eV": [9.8, 9.8, 9.8]}, "S": {"site": "in place of Cu", "other_sites_tried_eV_above_it": {"between the sites": 2.01}, "neighbours_Å": "2 Cu at 2.53, 1 Cu at 2.54, 2 Cu at 2.55, 2 Cu at 2.56, 2 Cu at 2.58, 1 Cu at 2.59, 2 Cu at 2.60", "off_its_site_Å": 0.05, "Bader_charge": -0.75, "relaxation_volume_Å³": 4.1, "principal_elastic_dipoles_eV": [4.2, 4.2, 4.2]}}, "pairs": [{"distance_Å": 1.75, "binding_energy_eV": {"r²SCAN": 0.005, "PBEsol": 0.033, "RPBE": -0.025}, "of_which_the_corrections_eV": {"for_images": 0.009, "to_the_densest_mesh": -0.013}, "r²SCAN": {"shared_neighbours": 0, "host's_largest_move_Å": 0.13, "C": {"neighbours_Å": "4 Cu at 1.98", "Bader_charge": -0.77}, "S": {"neighbours_Å": "4 Cu at 2.24", "off_its_site_Å": 0.66, "Bader_charge": -0.42}}}, {"distance_Å": 3.43, "binding_energy_eV": {"r²SCAN": 0.095, "PBEsol": 0.065, "RPBE": 0.11}, "of_which_the_corrections_eV": {"for_images": 0.025, "to_the_densest_mesh": -0.031}, "r²SCAN": {"shared_neighbours": 0, "change_in_relaxation_volume_Å³": 1.1, "host's_largest_move_Å": 0.14, "C": {"neighbours_Å": "3 Cu at 1.90, 3 Cu at 1.91", "Bader_charge": -0.95}, "S": {"neighbours_Å": "3 Cu at 2.33, 6 Cu at 2.59", "off_its_site_Å": 0.35, "Bader_charge": -0.73}}}, {"distance_Å": 4.03, "binding_energy_eV": {"r²SCAN": -0.022, "PBEsol": -0.017, "RPBE": -0.012}, "of_which_the_corrections_eV": {"for_images": 0.015, "to_the_densest_mesh": -0.042}, "r²SCAN": {"shared_neighbours": 1, "change_in_relaxation_volume_Å³": 0.1, "host's_largest_move_Å": 0.13, "C": {"neighbours_Å": "1 Cu at 1.90, 5 Cu at 1.91", "Bader_charge": -0.93}, "S": {"neighbours_Å": "1 Cu at 2.48, 1 Cu at 2.52, 1 Cu at 2.53, 1 Cu at 2.54, 2 Cu at 2.56, 3 Cu at 2.58, 1 Cu at 2.59, 1 Cu at 2.62, 1 Cu at 2.64", "off_its_site_Å": 0.06, "Bader_charge": -0.76}}}], "greatest_binding_energy_of_these_eV": {"r²SCAN": 0.095, "PBEsol": 0.065, "RPBE": 0.11}, "the_methods'_agreement": {"the_closest_form": "is within 0.02 eV of no binding in r²SCAN; attracts in PBEsol; repels in RPBE", "each_method's_lowest_form": "attracts in r²SCAN, PBEsol and RPBE", "methods_that_prefer_another_form_than_r²SCAN's_by_over_0.02_eV": "none"}, "pairing_constant": {"about": "The number of pairs over the product of the lone guests' numbers, all three counted per host atom, in a dilute solution at equilibrium. It's summed over the listed forms that bind, each by its number of orientations, and has no vibrational or magnetic entropy, so it's good only to an order of magnitude at best. It's less sure where a lone guest rattles on its site, as F does in Cu, whose 24 orientations could as well count as one. The guests may not move fast enough to reach it.", "log10_at_100_°C": {"r²SCAN": 2.2, "PBEsol": 1.9, "RPBE": 2.4}, "log10_at_400_°C": {"r²SCAN": 1.7, "PBEsol": 1.5, "RPBE": 1.7}}, "atoms_near_r²SCAN's_lowest_pair_Å": "C 0.00 0.00 0.00; S 1.98 1.98 -1.98; Cu -0.06 -0.06 -1.90; Cu 1.90 -0.06 0.06; Cu -0.06 1.90 0.06; Cu -1.91 -0.01 0.01; Cu -0.01 -1.91 0.01; Cu -0.01 -0.01 1.91; Cu 3.62 3.62 -1.78; Cu 3.62 1.78 -3.62; Cu 1.78 3.62 -3.62; Cu 3.60 -0.03 -1.79; Cu 3.60 1.79 0.03; Cu -0.03 3.60 -1.79; Cu 1.79 3.60 0.03; Cu 1.79 -0.03 -3.60; Cu -0.03 1.79 -3.60; Cu -1.83 1.80 -1.80; Cu 1.80 -1.83 -1.80; Cu 1.80 1.80 1.83; Cu -1.81 -1.81 1.81; Cu -1.84 -1.84 -1.80; Cu -1.84 1.80 1.84; Cu 1.80 -1.84 1.84", "doubts": ["Some of these results are doubtful; see the notes after them."], "notes_on_the_results": {"doubts": ["At 4.03 Å, the correction to the densest mesh is over half the size of r²SCAN's binding energy, and a denser one could change it again. The methods share that correction, so their agreement doesn't test it."]}, "run_times": ["a reference's energy against its size, by r²SCAN in VASP (1 atoms): 138 s on 32 vCPUs (AMD EPYC).", "a reference's energy against its size, by PBEsol in VASP (1 atoms): 50 s on 32 vCPUs (AMD EPYC).", "a reference's energy against its size, by RPBE in VASP (1 atoms): 55 s on 32 vCPUs (AMD EPYC).", "a relaxation by r²SCAN at the quick settings, in VASP, 13 runs (108 to 109 atoms): 539 to 5,120 s each on 32 vCPUs (AMD EPYC, Intel Xeon).", "the strained host, for its stiffness, by r²SCAN in VASP, 6 runs (1 atoms): 391 to 592 s each on 32 vCPUs (AMD EPYC).", "tests of the perfect cell for a distortion and a moment, by r²SCAN in VASP (108 atoms): 4,659 s on 32 vCPUs (AMD EPYC).", "a single point by r²SCAN at the final settings, and on a denser mesh with its density held, in VASP, 10 runs (108 to 109 atoms): 1,331 to 13,154 s each on 32 vCPUs (AMD EPYC, Intel Xeon).", "a search with the learned potential PET-MAD, 8 runs: 45 to 161 s each on 8 vCPUs (AMD EPYC, Intel Xeon).", "a single point by PBEsol at the final settings, in VASP, 6 runs (108 to 109 atoms): 366 to 3,334 s each on 32 vCPUs (AMD EPYC, Intel Xeon).", "a single point by RPBE at the final settings, in VASP, 6 runs (108 to 109 atoms): 449 to 3,473 s each on 32 vCPUs (AMD EPYC, Intel Xeon)."]}